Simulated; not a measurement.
{"formula": "K2MgZnF6", "space_group": "P4/mmm", "property": "effective masses", "method": {"name": "r²SCAN without spin–orbit coupling or phonons, as the bare bands' conductivity masses, averaged over each edge's carriers at 300 K", "program": "The DFT code and BoltzTraP2 26.3.1", "known_error": "In our tests against HSE06 with spin–orbit coupling, r²SCAN's mean masses were 8% off for the electrons of 12 semiconductors and 13% off for the holes of nine, which were mostly too light."}, "notes": ["A carrier's mass is the harmonic mean over directions.", "The distance to the next band is the least at one k-point, among the states within 0.1 eV of the edge.", "The remaining notes are on the crystal's structure and ground state.", "The gap of a halide in r²SCAN is typically 25 to 35% too narrow, by our tests."], "structure": {"cell": {"a": 5.677, "c": 4.013}, "sites": [["K", "2e", 0, 0.5, 0.5], ["Mg", "1a", 0, 0, 0], ["Zn", "1c", 0.5, 0.5, 0], ["F", "1b", 0, 0, 0.5], ["F", "1d", 0.5, 0.5, 0.5], ["F", "4j", 0.2469, 0.2469, 0]], "relaxed_in": "r²SCAN", "starting_structure": "a calculated one, made by putting other elements into a structure from the Materials Project or the Crystallography Open Database and relaxing it with the learned potential PET-OMat"}, "values": {"electron_mass_mₑ": 0.55, "electron_masses_by_direction_mₑ": {"in the ab plane": 0.57, "along c": 0.53}, "electron_density_of_states_mass_mₑ": 0.55, "effective_density_of_conduction_states_at_300_K_per_cm3": 1e+19, "conduction_bottom_at": "Γ", "distance_to_the_next_conduction_band_eV": 3.66, "hole_mass_mₑ": 2.2, "hole_masses_by_direction_mₑ": {"in the ab plane": 9.8, "along c": 0.84}, "hole_density_of_states_mass_mₑ": 3.7, "effective_density_of_valence_states_at_300_K_per_cm3": 1.8e+20, "valence_top_at": "A", "distance_to_the_next_valence_band_eV": 0.57}, "ground_state": {"method": "r²SCAN", "program": "dft", "energy_above_hull_meV_per_atom": 1, "magnetic_order": "none"}, "run_times": {"this_property": ["r²SCAN single point with band energies, 2 runs (10 atoms, 72 k-points): 7 s (bands at 54 k-points) and 10 s (bands at 157 k-points) on 4 vCPUs (AMD EPYC).", "r²SCAN single point with band energies, 3 runs (10 atoms, 72 k-points): from 5 s to 6 s (both of those: bands at 320 k-points) on 16 vCPUs (AMD EPYC), summing to 17 s.", "BoltzTraP2, band interpolation and Boltzmann transport (10 atoms, 2 bands, 417 irreducible k-points): 3 s on 4 vCPUs (Intel Xeon).", "Together these used 5.9 vCPU-minutes."]}}